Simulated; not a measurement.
{"formula": "BaZnOTe", "space_group": "P6_3mc", "property": "band gap under pressure", "method": {"name": "r²SCAN+rVV10, from cells of slightly less and more volume with the shape and atoms relaxed, at 0 K", "program": "dft", "known_error": "In our tests of r²SCAN on nine mostly stiff crystals without moments, the gap's dE/d ln V was on average 1.0 eV from the measured one and its dE/dP 7 meV per GPa, though a soft crystal's error per GPa can be many times that."}, "notes": ["The slopes leave out spin–orbit coupling, which can change them.", "The remaining notes are on the crystal's structure and ground state.", "The gap in r²SCAN+rVV10 is typically 20 to 30% too narrow, by our tests.", "With spin–orbit coupling a gap in r²SCAN+rVV10 is usually too narrow, so it needn't be nearer the real one than the gap without."], "structure": {"cell": {"a": 4.302, "c": 12.691}, "sites": [["Ba", "2b", "1/3", "2/3", 0], ["Zn", "2a", 0, 0, 0.2037], ["O", "2a", 0, 0, 0.0549], ["Te", "2b", "1/3", "2/3", 0.285]], "relaxed_in": "r²SCAN+rVV10", "starting_structure": "a calculated one, made by putting other elements into a structure from the Materials Project or the Crystallography Open Database and relaxing it with the learned potential PET-OMat"}, "values": {"gap_slope_with_pressure_meV_per_GPa": 83.0, "gap_slope_with_log_volume_eV": -4.13, "least_direct_gap_slope_with_log_volume_eV": -4.13, "hydrostatic_bulk_modulus_GPa": 49.7}, "ground_state": {"method": "r²SCAN+rVV10", "program": "dft", "energy_above_hull_meV_per_atom": 34, "band_gap_eV": 2.54, "band_gap_with_spin_orbit_eV": 2.3, "magnetic_order": "none"}, "notes_on_the_results": {"notes": ["With 2% less and more volume (steps of 0.02 in ln V), and the shape and atoms relaxed, the pressure changes by +1.04 and −0.94 GPa, which is a bulk modulus of 49.7 GPa. Each 1% of volume changes a by 0.26% and c by 0.47%.", "The r²SCAN+rVV10 gap changes by +83 meV when squeezed and by −82 meV when stretched, so dE/d ln V is −4.13 eV and dE/dP is 83.0 meV per GPa.", "The gap stays direct, so the least direct gap has nearly the same slope."]}, "run_times": {"this_property": ["r²SCAN+rVV10 relaxation in a fixed cell, 5 runs (8 atoms, 243 k-points): from 9 s (1 step) to 14 s (4 steps) on 16 vCPUs, summing to 57 s.", "r²SCAN+rVV10 single point with band energies, 3 runs (8 atoms, 54 k-points, bands at 40 k-points): 18 s each on 4 vCPUs (AMD EPYC), summing to 54 s.", "Together these used 19 vCPU-minutes."]}}